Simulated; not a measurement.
{"formula": "YPd5Al", "space_group": "P4/mmm", "property": "relaxed structure and formation energy", "method": {"name": "r²SCAN", "program": "dft", "known_error": "On alloys and other crystals with few anions or none in our tests, it missed measured formation enthalpies by 0.05 eV per atom and volumes by 1.5% on average. Its competing phases and elements may have used any of our builds. Put on one zero, their energies agreed within 0.13 meV per atom in nine of ten, but about one magnetic run in fifty ended in another state."}, "notes": ["A learned potential took the relaxation's first steps, and DFT finished it. No distortion of lower symmetry was looked for, except any that an order of spins or orbitals brings, so the crystal may be unstable against one.", "The hull is built from a list of measured and predicted phases of these elements, in the same method. Most of those were relaxed by a learned potential and then loosely by DFT, which in a few left the potential's cell as it was.", "In our tests the cohesive energies of 22 transition metals missed by 0.4 eV per atom on average, and a compound carries its elements' errors in proportion.", "The states at the Fermi level are averaged over about 0.1 eV.", "A label such as Pd1 counts that element's sites, in the structure's order.", "The formation energy is relative to hcp Y (ferromagnetic in r²SCAN, unlike the real metal; the moments lower that metal by about 40 meV per Y atom), fcc Pd (ferromagnetic in r²SCAN, unlike the real metal; the moments lower that metal by about 10 meV per Pd atom) and fcc Al.", "Our list of phases has no other structure of this formula, so none was compared."], "values": {"formation_energy_eV_per_atom": -0.784, "energy_above_hull_meV_per_atom": 75, "cohesive_energy_eV_per_atom": 4.81, "band_gap_eV": 0.0, "states_at_fermi_level_per_eV_per_atom": 0.28, "unenhanced_sommerfeld_coefficient_mJ_per_K2_per_mol_of_atoms": 0.65, "density_g_per_cm3": 9.17, "volume_Å3_per_atom": 16.77, "magnetic_order": "none", "dimensions_of_bonding": 3, "is_polar": false, "nearest_neighbours_Å": {"Pd–Al": 2.5, "Y–Pd": 2.88}, "neighbours": {"Y": "12 Pd (4 at 2.88 and 8 at 2.91 Å) [cuboctahedron]", "Pd1": "4 Y at 2.88 Å and 8 Pd at 2.91 Å [cuboctahedron]", "Pd2": "2 Al at 2.50 Å (109° apart), 7 Pd (4 at 2.88, 1 at 2.90 and 2 at 2.91 Å) and 2 Y at 2.91 Å", "Al": "8 Pd at 2.50 Å [cube]"}, "lowest_mixture_of_other_formulas": [{"formula": "YPd3", "space_group": "Pm-3m", "share_of_atoms": 0.571, "formation_energy_eV_per_atom": -0.883, "structure_is_from": "the Materials Project"}, {"formula": "Pd2Al", "space_group": "Pnma", "share_of_atoms": 0.429, "formation_energy_eV_per_atom": -0.828, "structure_is_from": "the Materials Project"}], "energy_above_that_mixture_meV_per_atom": 75}, "structure": {"cell": {"a": 4.08, "c": 7.051}, "sites": [["Y", "1a", 0, 0, 0], ["Pd", "1c", 0.5, 0.5, 0], ["Pd", "4i", 0, 0.5, 0.2942], ["Al", "1d", 0.5, 0.5, 0.5]], "relaxed_in": "r²SCAN", "before_relaxation": {"source": "a calculated one from the Alexandria database", "space_group": "P4/mmm", "cell": {"a": 4.137, "c": 7.051}, "sites": [["Y", "1a", 0, 0, 0], ["Pd", "1c", 0.5, 0.5, 0], ["Pd", "4i", 0, 0.5, 0.2941], ["Al", "1d", 0.5, 0.5, 0.5]]}}, "notes_on_the_results": {"notes": ["No lower state came from starting with parallel spins.", "Its electrons could fill whole bands, but these overlap the next by at least 1.70 eV."]}, "run_times": {"relaxation_and_ground_state": ["The learned potential PET-MAD, first guess at the structure, which DFT may not use (7 atoms): 16 s on 4 vCPUs (AMD EPYC).", "r²SCAN single point, 5 runs (7 atoms): from 7 s (294 k-points, light settings) to 12 s (720 k-points) on 4 vCPUs, summing to 46 s.", "r²SCAN relaxation (7 atoms, 384 k-points, 7 steps): 13 s on 4 vCPUs (AMD EPYC).", "r²SCAN single point with band energies (7 atoms, 384 k-points, bands at 175 k-points): 11 s on 4 vCPUs (AMD EPYC).", "Together these used 5.7 vCPU-minutes."]}}